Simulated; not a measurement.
{"what": "Modifying a surface, as before an etch: added Br, on bare Rh(100)", "coverage": "1 Br atom in the cell, which is 0.9 per nm², or 1/16 for each (1×1) cell of the unreconstructed face", "series": "The coverage changes, through 1, 4, 8, 12 and 16 in the cell.", "method": "Plane-wave PAW DFT in our DFT code, with a smooth cutoff centred on 570 eV, a Γ-centred 3×3 mesh, a dipole correction, and Gaussian smearing of 0.2 eV, extrapolated to zero. Slabs and gases were relaxed in r²SCAN+rVV10. RPBE and rev-vdW-DF2 are single points on the r²SCAN+rVV10 structures and lattice, and of those only rev-vdW-DF2 has dispersion. The cell keeps the untreated lattice, so a modified layer can be strained. Energies have no zero-point, thermal or spin–orbit terms, and none is a barrier. Each slab's energy had a search for lower electronic states, spin-polarised ones included. Each gas is the lowest of a few shapes, in each functional's own lowest spin, which needn't be the measured ground state.", "starting_surface": "Rh₈₀, over 114.8 Å². The slab was cut from the bulk crystal, with 5 atomic layers. The lowest 2 are held at the bulk's places.", "search": "Basin hopping with short anneals, on the learned potentials PET-MAD-XS and PET-MAD-S (1.6), which have no spin, tried 7,426 structures, with the added atoms on the surface, in its bonds and beneath it. The lowest structures with other added elements were also tried here, first on a learned potential. The surface's own atoms could move, but none was added or lost. A structure didn't count if a molecule had come off, if two like added atoms had bonded, if one lay among the held atoms, or if it stood over 6 Å above the starting top. DFT calculated 3 of them and relaxed 2, with PET-MAD-S choosing the optimiser's steps. DFT ranked them without spin, apart from the few that had a search for lower states. The lowest in this cell needn't be the real surface's form, nor one that it can reach.", "known_errors": "This kind's check against measurements passed for structures, and missed for energies and levels. In r²SCAN+rVV10, 25 bond lengths of adatoms on metals, Si and Ge were off by a mean 1.3% (0.03 Å), and the commonest site was right in all 30 layers, though for I on Ni(100) the lowest structure was a rebuilt one, and not the measured overlayer. It overbound H, O, Cl and I on metals by a mean 12% of the bond to the free atom (0.41 eV in 14 cases, against a mark of 8%), and by 28% in the four with a halogen. On those 14, rev-vdW-DF2 erred by 12% and RPBE by 5%. They take the lowest calculated coverage, which can be below the measured one. In r²SCAN+rVV10, eight changes of a work function, ionisation energy or electron affinity were off by a mean 38% (0.51 eV, against a mark of 25%), and 11 of 12 measured signs were right. The largest error was 87% (2.6 eV), for O on diamond, where the search found a rebuilt layer that the real surface needn't have. Against nine measured enthalpies of reactions among main-group gases, the bare electronic energies were off by a mean 2% (0.16 eV) in r²SCAN+rVV10, 8% in RPBE, 5% in rev-vdW-DF2 and 2% in HSE06. Against four of tungsten's fluorides, which also lack spin–orbit coupling, r²SCAN+rVV10 overbound by a mean 7% (0.9 eV). Removal energies haven't been checked against measurements, and aren't etch rates. They can jump by several eV between coverages, with how well the hole heals. Of about 1,600 whose remaining atoms another calculation also reached, a fifth were over 10% lower with the rest in its lowest known form. RPBE's removal energies can be far below the others'. In one test each on Si, TiN and HfO₂, relaxing the slabs in RPBE at its own volume raised them by 1, 5 and 19% (up to 0.65 eV), which closed under a fifth of that difference. A second search, twice as hard and from another seed, ended over 0.05 eV a cell above or below the first in 3 of 78 plain overlayers, and in 33 of 76 rebuilt layers. Those 33 differed by a median 3% of the mean reaction energy (0.04 eV), and four by over 10%. On the same structures and one k-point, VASP differed from our DFT code by a mean 0.7% in both 173 reaction energies (0.01 eV) and 100 removal energies (0.03 eV).", "doubts": ["Some of these results are doubtful; see the notes after them."], "lowest_structure_in_r²SCAN+rVV10": "The added atoms lie on the surface, and break none of its back bonds.", "reaction_energies_eV (negative is downhill)": [{"reaction": "1/2 Br₂(g) → Br(surface)", "mean_from_the_starting_surface": {"r²SCAN+rVV10": -2.81, "RPBE": -1.87, "rev-vdW-DF2": -2.46}, "methods_on_its_sign": "they agree"}, {"reaction": "Br(g) → Br(surface)", "mean_from_the_starting_surface": {"r²SCAN+rVV10": -3.98, "RPBE": -2.99, "rev-vdW-DF2": -3.7}, "methods_on_its_sign": "they agree"}, {"reaction": "HBr(g) → Br(surface) + 1/2 H₂(g)", "mean_from_the_starting_surface": {"r²SCAN+rVV10": -2.29, "RPBE": -1.4, "rev-vdW-DF2": -2.02}, "methods_on_its_sign": "they agree"}], "taking_off_an_atom": {"about": "The energy to take one atom of the surface into the gas, alone or with ligands from within 5 Å. PET-MAD-S ranked up to 12 unlike atoms that have enough within that reach, mostly with only their own and the nearest others, and DFT relaxed what the easiest of those left behind. That had no further search, so each value is an upper bound on its reaction's energy in this cell. A lone atom was taken from a modified site. Bonds and moves are net changes, since a like atom can drop into the hole. Only these products were tried.", "from_this_surface": [{"leaves_as": "Rh(g)", "its_unpaired_electrons_in_r²SCAN+rVV10": 3, "energy_eV": {"r²SCAN+rVV10": 6.38, "RPBE": 5.35, "rev-vdW-DF2": 6.68}, "methods_on_the_sign": "they agree", "bonds_cut": {"Rh–Rh": 8, "Rh–Br": 1}, "atoms_tried": 1, "largest_move_of_the_rest_Å": 0.08, "doubts": ["Some of these results are doubtful; see the notes after them."], "notes_on_the_results": {"doubts": ["In r²SCAN+rVV10 the program warned of: unconfirmed nonmagnetic state."]}}], "from_the_starting_surface": [{"leaves_as": "Rh(g)", "its_unpaired_electrons_in_r²SCAN+rVV10": 3, "energy_eV": {"r²SCAN+rVV10": 6.48, "RPBE": 5.55, "rev-vdW-DF2": 6.83}, "methods_on_the_sign": "they agree", "bonds_cut": {"Rh–Rh": 8}, "atoms_tried": 1, "largest_move_of_the_rest_Å": 0.04, "doubts": ["Some of these results are doubtful; see the notes after them."], "notes_on_the_results": {"doubts": ["In r²SCAN+rVV10 the program warned of: unconfirmed nonmagnetic state."]}}]}, "the_modified_layer": {"about": "All in r²SCAN+rVV10, as means over each group. For the surface's own atoms, two numbers are the values before and after the modification. Bonds are judged by distance. A back bond joins two of the starting surface's atoms, other than H and terminal groups, and counts as broken once it's 25% longer or another atom has gone into it. ICOHP (more negative for a stronger covalent bond, and not a bond energy) and the bond order ICOBI come from our DFT code's own, still provisional projection, and compare only between bonds of the same elements. Bader's charges are left out where their basins are in doubt. Löwdin's depend on the projection, and show only trends.", "added_atoms": [{"atoms": "1 Br, bonded to 4 Rh", "height_over_those_Å": 1.73, "Bader_charge_e": -0.3, "Löwdin_charge_e": -0.1, "Br–Rh": {"length_Å": 2.606, "ICOHP_eV": -1.49, "ICOBI": 0.23}}], "lowest_and_highest_added_atom_over_the_starting_top_Å": [1.76, 1.76], "mean_distance_to_the_nearest_like_added_atom_Å": {"Br": 10.71}, "the_surface's_atoms": [{"atoms": "4 Rh, bonded to 1 Br of the added atoms", "rise_Å": 0.03, "Bader_charge_e": [-0.04, 0.03], "change_of_Löwdin_charge_e": 0.04, "back_bonds_an_atom": {"before": 8.0, "kept": 8.0}, "kept_back_bonds": {"to": "Rh", "length_Å": [2.65, 2.674], "ICOHP_eV": [-1.33, -1.24], "ICOBI": [0.267, 0.245]}}], "broken_back_bonds_in_the_cell": 0}, "levels_eV": {"work_function_before_and_after": {"r²SCAN+rVV10": [5.2, 5.08], "RPBE": [4.92, 4.79], "rev-vdW-DF2": [5.38, 5.22]}, "its_change": {"r²SCAN+rVV10": -0.13, "RPBE": -0.13, "rev-vdW-DF2": -0.16}}, "other_structures": {"others_that_r²SCAN+rVV10_relaxed_to_within_0.01_to_0.2_eV_a_cell": 0, "some_with_other_sites_or_bonds (which needn't be the next lowest)": [{"r²SCAN+rVV10_energy_above_this_one_eV_a_cell": 0.52, "added_atoms": "1 Br bonded to 4 Rh. Broken bonds of the surface's own: 8. New ones: 4."}]}, "structure": {"about": "Relaxed in r²SCAN+rVV10, in Cartesian Å, and without its 32 deepest atoms.", "cell": [[10.714, 0.0, 0.0], [0.0, 10.714, 0.0], [0.0, 0.0, 27.0]], "added": ["Br 5.36 0.00 11.27"], "others": ["Rh 6.74 1.38 9.54", "Rh 3.98 1.38 9.54", "Rh 6.74 9.33 9.54", "Rh 3.98 9.33 9.54", "Rh 9.38 6.69 9.51", "Rh 9.38 4.02 9.51", "Rh 1.34 6.69 9.51", "Rh 1.34 4.02 9.51", "Rh 6.70 6.67 9.51", "Rh 6.70 4.04 9.51", "Rh 9.40 9.37 9.51", "Rh 9.40 1.34 9.51", "Rh 1.32 9.37 9.51", "Rh 1.32 1.34 9.51", "Rh 4.01 6.67 9.51", "Rh 4.01 4.04 9.51", "Rh 5.36 0.00 7.71", "Rh 8.03 8.05 7.71", "Rh 2.69 8.05 7.71", "Rh 2.69 2.67 7.71", "Rh 8.03 2.67 7.71", "Rh 5.36 8.03 7.70", "Rh 2.67 0.00 7.70", "Rh 5.36 2.68 7.70", "Rh 8.04 0.00 7.70", "Rh 0.00 5.36 7.69", "Rh 0.00 8.03 7.69", "Rh 8.04 5.36 7.69", "Rh 0.00 2.68 7.69", "Rh 2.67 5.36 7.69", "Rh 5.36 5.36 7.69", "Rh 0.00 0.00 7.69", "Rh 4.02 9.38 5.79", "Rh 4.02 1.34 5.79", "Rh 6.69 9.38 5.79", "Rh 6.69 1.34 5.79", "Rh 6.70 6.70 5.79", "Rh 1.34 1.34 5.79", "Rh 4.02 4.02 5.79", "Rh 4.02 6.70 5.79", "Rh 6.70 4.02 5.79", "Rh 9.37 9.37 5.79", "Rh 9.37 1.34 5.79", "Rh 1.34 9.37 5.79", "Rh 1.33 6.69 5.78", "Rh 9.38 4.02 5.78", "Rh 9.38 6.69 5.78", "Rh 1.33 4.02 5.78"]}, "notes_on_the_results": {"doubts": ["In r²SCAN+rVV10 the program warned of: unconfirmed nonmagnetic state.", "Of the starting surface: In r²SCAN+rVV10 the program warned of: unconfirmed nonmagnetic state."]}, "run_times": ["r²SCAN+rVV10 relaxation of the starting surface in our DFT code, with other functionals' single points (80 atoms): 3,024 s on 16 vCPUs (AMD EPYC).", "r²SCAN+rVV10 relaxations of a gas in our DFT code, with other functionals' single points, 5 runs (1 to 2 atoms): 29 to 625 s each on 8 vCPUs (AMD EPYC).", "relaxations with the treatment undone, on the learned potential PET-MAD-S (1.6): 38 s on 32 vCPUs (AMD EPYC).", "r²SCAN+rVV10 relaxations of the surfaces that products leave behind, in our DFT code, with other functionals' single points, 2 runs (79 to 80 atoms): 1,570 to 2,396 s each on 32 vCPUs (AMD EPYC).", "basin hopping on the learned potentials PET-MAD-XS and PET-MAD-S (1.6), 2 runs (81 atoms): 596 to 772 s each on 16 vCPUs (Intel Xeon).", "r²SCAN+rVV10 relaxations of a coverage's candidates in our DFT code, with other functionals' single points (81 atoms): 11,950 s on 32 vCPUs (Intel Xeon).", "relaxations with a learned potential, and not DFT, 2 runs (81 atoms): 1 s each on one shared H100."]}